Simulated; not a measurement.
{"formula": "ThSi", "space_group": "Pnma", "property": "relaxed structure and formation energy", "method": {"name": "r²SCAN", "program": "our DFT code", "known_error": "On alloys and other crystals with few anions or none in our tests, it missed measured formation enthalpies by 0.05 eV per atom and volumes by 1.5% on average. Its competing phases and elements may have used one too. Put on one zero, their energies agreed within 0.13 meV per atom in nine of ten, but about one magnetic run in fifty ended in another state."}, "notes": ["A learned potential took the relaxation's first steps, and DFT finished it. No distortion of lower symmetry was looked for, except any that an order of spins or orbitals brings, so the crystal may be unstable against one.", "The values with spin–orbit coupling rest on a further run, with no atom moved. All the others leave it out. In our tests on ThN and ThTe, the coupling raised the formation energy by 0.01 eV per atom in our DFT code, but by 0.06 and 0.03 in VASP.", "The hull is built from a list of measured and predicted phases of these elements, in the same method. Most of those were relaxed by a learned potential and then loosely by DFT, which in a few left the potential's cell as it was.", "In our tests the cohesive energies of Th to Cm missed by up to 1 eV per atom.", "The states at the Fermi level are averaged over about 0.1 eV.", "The formation energy is relative to fcc Th and diamond Si.", "Thorium has no stable isotope, so this crystal is radioactive."], "values": {"formation_energy_eV_per_atom": -0.718, "energy_above_hull_meV_per_atom": 0, "cohesive_energy_eV_per_atom": 6.02, "band_gap_eV": 0.0, "states_at_fermi_level_per_eV_per_atom": 0.55, "unenhanced_sommerfeld_coefficient_mJ_per_K2_per_mol_of_atoms": 1.3, "density_g_per_cm3": 8.86, "volume_Å3_per_atom": 24.39, "magnetic_order": "none", "formation_energy_with_spin_orbit_eV_per_atom": -0.734, "band_gap_with_spin_orbit_eV": 0.0, "states_at_fermi_level_with_spin_orbit_per_eV_per_atom": 0.51, "dimensions_of_bonding": 3, "is_polar": false, "nearest_neighbours_Å": {"Si–Si": 2.62, "Th–Si": 3.06}, "neighbours": {"Th": "7 Si at 3.06 to 3.22 Å and 6 Th (4 at 3.78 and 2 at 3.83 Å)", "Si": "2 Si at 2.62 Å (104° apart) and 7 Th at 3.06 to 3.22 Å"}, "lowest_mixture_of_other_formulas": [{"formula": "Th5Si6", "space_group": "Cmmm", "share_of_atoms": 0.688, "formation_energy_eV_per_atom": -0.691, "structure_is_from": "Alexandria"}, {"formula": "Th3Si2", "space_group": "P4/mbm", "share_of_atoms": 0.312, "formation_energy_eV_per_atom": -0.683, "structure_is_from": "the Materials Project"}], "energy_above_that_mixture_meV_per_atom": -29}, "measured": ["Measured at an unlisted temperature: a = 7.880 Å, b = 4.150 Å and c = 5.890 Å (Jacobson et al., Journal of the American Chemical Society 78, 4850, 1956; COD 4124657). The relaxed volume is 1.3% larger. In the measured cell, the relaxed fractional coordinates put every atom within 0.12 Å of its measured place.", "Measured: density 9.08 g/cm³ (FeB type, x-ray).", "Measured: density 9.03 g/cm³ (orthorhombic, theoretical density).", "Measured: formation enthalpy -0.653 eV/atom (298 K).", "Measured: formation enthalpy -126 kJ/mol (298 K).", "Measured: formation enthalpy -30.6 kcal/mol (298 K).", "Measured: volume 24.08 Å³/atom (diffraction)."], "structure": {"cell": {"a": 7.99, "b": 4.127, "c": 5.917}, "sites": [["Th", "4c", 0.18, 0.25, 0.1236], ["Si", "4c", 0.0379, 0.25, 0.6262]], "relaxed_in": "r²SCAN", "before_relaxation": {"source": "a measured one from the Crystallography Open Database", "space_group": "Pnma", "cell": {"a": 7.88, "b": 4.15, "c": 5.89}, "sites": [["Th", "4c", 0.18, 0.25, 0.13], ["Si", "4c", 0.03, 0.25, 0.61]]}}, "notes_on_the_results": {"notes": ["Only estimates put some other structures of this formula higher, so one may still be lower. They rest partly on a stored DFT result in our DFT code's r²SCAN, and partly on a structure that a learned potential relaxed, and DFT didn't. The nearest is in space group Cmcm, and is estimated to lie about 15 meV per atom higher.", "The relaxed crystal is itself among the listed phases, one from the Materials Project, and the Materials Project or the COD lists a sample in its space group.", "No lower state came from starting with parallel or opposed spins."]}, "run_times": {"relaxation_and_ground_state": ["Our DFT code, r²SCAN single point, 10 runs (8 atoms): from 9 s (180 k-points, light settings) to 28 s (180 k-points, spin-polarised, light settings) on 4 vCPUs (AMD EPYC), summing to 2.9 min.", "Our DFT code, r²SCAN single point, 2 runs (16 atoms, 90 k-points, spin-polarised, light settings): 8 to 12 s each on 16 vCPUs (AMD EPYC).", "Our DFT code, r²SCAN relaxation (8 atoms, 210 k-points, 6 steps): 8 s on 16 vCPUs (AMD EPYC).", "Our DFT code, r²SCAN single point with band energies (8 atoms, 240 k-points, bands at 212 k-points): 9 s on 16 vCPUs (AMD EPYC).", "Our DFT code, r²SCAN single point with density of states (8 atoms, 108 k-points, 864-point k-mesh for the density of states): 7 s on 16 vCPUs (AMD EPYC).", "Our DFT code, r²SCAN+SOC single point with density of states (8 atoms, 108 k-points, 864-point k-mesh for the density of states): 29 s on 16 vCPUs (AMD EPYC).", "Together these used 31 vCPU-minutes."]}}